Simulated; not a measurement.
{"material": "amorphous Cu₅₀Hf₅₀", "nominal_atomic_percent": {"Cu": 50.0, "Hf": 50.0}, "how_its_cells_were_made": "The learned potential PET-MAD-S 1.6 cooled 6 melts of about 100 atoms (starting temperature 2000 to 2200 K) at 16 to 18 K/ps, with its pressure corrected to DFT's, to 45% of their starting temperature, and then to 300 K in a few ps. VASP, in r²SCAN at one k-point, without spin, then relaxed each glass's atoms and volume at 0 K. So fast a quench leaves more disorder than a real glass has, and the composition may really crystallise or unmix.", "cell": "Number 4 of 6. One cell's values scatter about the glass's.", "atoms_in_the_cell": {"Cu": 50, "Hf": 50}, "structure": {"method": "A learned potential's quench, relaxed in r²SCAN by VASP.", "cubic_cell_side_angstrom": 11.882, "positions_angstrom": {"Cu": [[8.44, 6.56, 2.06], [7.6, 5.76, 6.09], [3.31, 1.85, 11.75], [8.6, 10.74, 3.85], [6.13, 6.5, 1.02], [1.03, 1.74, 3.43], [9.72, 6.64, 7.14], [2.0, 10.43, 0.48], [7.46, 0.65, 10.74], [8.82, 3.39, 6.29], [2.66, 7.63, 6.62], [3.98, 11.28, 8.28], [10.33, 2.35, 4.48], [9.35, 6.49, 9.78], [1.79, 4.08, 7.27], [4.92, 8.37, 0.11], [11.32, 2.87, 1.46], [10.98, 5.42, 5.38], [3.35, 9.69, 10.23], [6.24, 11.59, 3.44], [8.1, 5.32, 11.73], [9.25, 8.84, 2.17], [5.77, 6.23, 7.62], [1.16, 8.32, 1.88], [10.77, 1.88, 6.98], [1.08, 2.98, 11.56], [0.75, 6.33, 7.38], [6.65, 6.09, 3.71], [10.15, 5.0, 1.35], [1.06, 10.98, 2.82], [6.77, 2.21, 7.62], [2.48, 11.58, 4.98], [4.1, 11.48, 11.65], [5.59, 10.6, 1.33], [1.92, 8.06, 8.95], [3.96, 5.0, 6.38], [4.62, 9.85, 3.91], [3.51, 9.27, 1.85], [1.22, 0.91, 1.08], [11.76, 7.84, 5.73], [0.02, 4.18, 3.38], [0.08, 2.3, 9.24], [0.43, 3.13, 5.55], [4.36, 4.67, 3.91], [6.86, 3.3, 10.78], [3.9, 9.95, 6.14], [5.29, 4.08, 9.03], [4.26, 2.72, 7.33], [0.59, 9.75, 10.3], [5.11, 2.14, 3.47]], "Hf": [[0.77, 5.55, 10.02], [1.36, 9.97, 7.18], [5.97, 6.55, 10.34], [10.33, 4.04, 10.77], [1.96, 0.13, 10.13], [2.61, 3.06, 9.5], [3.38, 5.92, 8.8], [9.67, 9.83, 6.77], [6.24, 3.64, 5.41], [6.93, 11.17, 8.0], [3.01, 2.66, 5.03], [8.47, 0.7, 5.92], [6.52, 8.6, 2.63], [2.95, 3.18, 2.09], [10.59, 0.57, 2.55], [1.83, 5.69, 4.77], [11.11, 8.12, 8.77], [3.95, 4.75, 11.66], [9.02, 4.53, 3.75], [11.28, 10.1, 0.74], [6.23, 10.13, 10.56], [1.07, 5.33, 1.11], [9.28, 10.32, 10.08], [1.93, 1.09, 7.29], [4.72, 8.75, 8.21], [5.72, 1.48, 0.86], [5.15, 1.34, 9.56], [10.9, 4.33, 7.86], [9.01, 1.83, 9.09], [8.85, 7.56, 4.75], [7.7, 8.19, 8.3], [6.35, 4.16, 1.96], [5.07, 0.52, 5.85], [7.86, 4.7, 8.55], [11.29, 11.64, 8.47], [2.33, 7.65, 11.5], [4.9, 7.25, 5.21], [10.87, 0.89, 11.33], [3.52, 0.13, 2.61], [8.29, 11.15, 1.05], [11.01, 7.25, 11.81], [7.76, 1.77, 3.27], [8.14, 8.14, 11.73], [11.77, 0.1, 5.35], [11.23, 6.88, 3.04], [6.86, 9.71, 5.59], [10.92, 9.63, 3.94], [3.73, 6.62, 2.33], [8.65, 2.46, 0.65], [2.17, 8.84, 4.23]]}}, "density": {"method": "The volume that VASP's r²SCAN gave after the learned potential's quench.", "known_error": "Against 31 measured amorphous metals it was 3% high on average, and its root-mean-square error in a change was 9%.", "g_per_cm3": 12.0}, "resistivity": {"method": "Calculated by the Kubo–Greenwood formula, in r²SCAN without spin, by our plane-wave PAW DFT code, at 500 eV on a shifted 3×3×3 mesh. The formula's delta function is broadened to a half-width of 0.1 eV at 1/e of its height. The conductivity is averaged over the axes. The structure is VASP's relaxed one, with no thermal motion, so the temperature enters only by the Fermi function. Spin–orbit coupling, localisation beyond the cell, and a real sample's impurities, voids and surfaces are left out.", "known_error": "It narrowly missed our bar on 93 measured amorphous metals with under 40% of Mn, Fe and Co. It was about 10% low on average, and the root-mean-square error of the logarithm was 26% (32% among films), against 53% for one constant. By a split made afterwards, the 71 that are based on transition metals give 21% against 28%, with 83% of clearly different pairs in the right order, where our bar is 85%. All ten that measure over 300 µΩ cm came out at 0.4 to 0.7 of that. Only one of the 93 held nitrogen, and none was a boride or phosphide of an early transition metal.", "at_300_k_microohm_cm": 182.0, "at_other_broadenings_microohm_cm": {"0.05 eV": 181.0, "0.2 eV": 177.0, "0.4 eV": 169.0}, "notes_on_the_results": {"cautions": ["Among the checked alloys that were calculated at 100 to 200 µΩ cm, one constant did as well as this method (22%), so a small difference from another such alloy may not be real."]}}, "density_of_states": {"method": "Our sums over the same levels, in r²SCAN without spin, by our plane-wave PAW DFT code, each broadened by exp(−x²/s²) with s = 0.15 eV, and counting both spins.", "known_error": "It wasn't checked against measurements. A measured Sommerfeld coefficient is larger than the bare one, by the electrons' coupling to vibrations and spins.", "at_the_fermi_level_per_ev_and_atom": 0.68}, "run_times": ["r²SCAN ground state and Kubo–Greenwood sums in our DFT code (100 atoms): 515 s on 16 vCPUs (AMD EPYC)."]}